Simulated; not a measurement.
{"formula": "CaLa5Al3", "space_group": "P6_3/mcm", "property": "optical response and colour of a metal", "method": {"name": "r²SCAN", "program": "dft", "known_error": "In our tests on 21 metals, its reflectance near 633 nm missed the measured one by 4 percentage points in the median, but by 19 to 28 in copper, TiN and AuAl₂, and in an earlier test by 38 in VN."}, "notes": ["The spectrum is that of independent particles, without local fields or spin–orbit coupling. The free electrons' damping isn't calculated, but taken as 0.1 eV. The transitions between bands are smeared by 0.1 eV, and their lifetimes, which would smooth peaks and dips, are left out.", "A reflectance is a flat surface's at normal incidence, and the colour is that of its mirror reflection in daylight. They and ε are means over polarisations. The film is free-standing and has that mean ε, and the sunlight is AM1.5G. The sphere is far smaller than the wavelength, and a value for a range is a mean over photon energy.", "r²SCAN misplaces the f levels of La, so the transitions from or to them are unreliable.", "The lowest plasmon is taken as the first energy at which ε₁ rises through zero with an ε₂ under 2, or under 5 if that zero is sharp. The strongest peak of energy loss can lie far higher. Over 8 eV ε₁ often grazes zero, so the plasmon can be many eV wide, and another zero could have counted. Its energy hasn't been tested against measurement."], "values": {"unscreened_plasma_energy_of_free_electrons_eV": 2.27, "least_unscreened_plasma_energy_over_polarisations_eV": 1.92, "polarisation_of_plasmon_and_onset": "along c", "lowest_plasmon_eV": 11.93, "interband_onset_eV": null, "reflectance_percent": {"450 nm": 61, "550 nm": 61, "633 nm": 62, "650 nm": 62}, "permittivity_at_633_nm": {"ε1": -6.3, "ε2": 24}, "interband_ε2": {"0.5 eV": 54, "0.75 eV": 38, "1 eV": 39, "1.25 eV": 35, "1.5 eV": 31, "2 eV": 23, "3 eV": 8.4, "5 eV": 5.8}, "plasmonic_quality_−ε1/ε2_at_633_nm": 0.26, "colour_CIELAB": {"L*": 82, "a*": 1, "b*": 0, "C*": 1}, "sunlight_absorbed_by_an_opaque_piece_percent": 39, "daylight_through_a_10_nm_film_percent": 22, "width_of_hyperbolic_range_eV": 0.0, "absorption_of_a_small_sphere_in_water_um2_per_um3": {"400 to 700 nm": 18, "700 to 1350 nm": 4.4}, "mean_interband_ε2_from_800_to_2500_nm": 38}, "structure": {"cell": {"a": 9.495, "c": 7.014}, "sites": [["Ca", "2b", 0, 0, 0], ["La", "4d", "1/3", "2/3", 0], ["La", "6g", 0.336, 0, 0.25], ["Al", "6g", 0.6717, 0, 0.25]], "relaxed_in": "r²SCAN", "starting_structure": "a calculated one from the Alexandria database"}, "ground_state": {"method": "r²SCAN", "program": "dft", "energy_above_hull_meV_per_atom": 35, "magnetic_order": "none"}, "notes_on_the_results": {"notes": ["The free electrons' plasma energy is 2.27 eV (1.9 across c and 2.8 along c). The plasmon is given for light polarised along c, where the crystal conducts best. That polarisation's ε₁ first rises through zero at 0.74 eV, but with an ε₂ of 26 that is too damped to count as a plasmon. The lowest zero that is sharp, or has little loss, is the plasmon at 11.93 eV.", "For light polarised along c, the ε₂ of the transitions between bands is already over 1 at 0.3 eV, the lowest energy that is looked at, so no onset is given. A clear window, in which it stays under 1 just above the plasmon, is looked for only where the plasmon lies under 5 eV.", "The absorption of a small sphere of it in water has no strong, clear peak between 0.5 and 5 eV, but rises to 93 μm² per μm³ by 5 eV. The sphere's plasmon needs ε₁ near −3.5 and a small ε₂.", "From 1.35 eV to 1.75 eV, ε₁ is negative for one polarisation and positive for another, and that is the widest of several such stretches. But to count as hyperbolic it has to be larger in size than ε₂ in both, and no such range is 0.05 eV wide. Within that stretch it comes nearest at 1.45 eV, where ε is −3.6 + 35i across c and 3.0 + 29i along c."]}, "run_times": {"this_property": ["r²SCAN single point with independent-particle optics (18 atoms, 150 k-points, 354 bands, k·p interpolation between the k-points): 4.7 min on 4 vCPUs (AMD EPYC)."]}}